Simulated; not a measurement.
{"formula": "Li2SO4·H2O", "space_group": "P2_1", "property": "relaxed structure and ground state", "method": {"name": "BEEF-vdW", "program": "VASP 6.6.1", "in_general": "The crystal is relaxed with density functional theory in VASP, a plane-wave PAW code, using BEEF-vdW, a nonlocal van der Waals functional that was trained on molecules, solids and surfaces, with spin. DFT starts from a learned potential's guess (PET-MAD or PET-OMat) where that lies near the starting structure, and from the starting structure too where the guess goes far. A few collinear magnetic orders are tried wherever a moment survives, and the relaxation keeps the starting symmetry unless such an order lowers it. All this is at 0 K, for perfectly ordered crystals, without zero-point energy, spin–orbit coupling or a Hubbard U. VASP gives the energies, forces and stresses, and our own optimiser moves the atoms and the cell, with the stress corrected for the finite cutoff."}, "values": {"volume_Å3_per_atom": 10.88, "density_g_per_cm3": 1.95, "formation_energy_eV_per_atom": -1.633, "band_gap_eV": 5.69, "least_direct_gap_eV": 5.69, "magnetic_order": "none"}, "structure": {"cell": {"a": 5.555, "b": 4.957, "c": 8.292, "beta": 107.63}, "sites": [["Li", "2a", 0.0558, 0, 0.3961], ["Li", "2a", 0.195, 0.51, 0.0052], ["H", "2a", 0.4612, 0.8967, 0.311], ["H", "2a", 0.4977, 0.6345, 0.5589], ["S", "2a", 0.2048, 0.0138, 0.7923], ["O", "2a", 0.0649, 0.1256, 0.6221], ["O", "2a", 0.1001, 0.137, 0.9215], ["O", "2a", 0.1656, 0.7154, 0.79], ["O", "2a", 0.407, 0.9709, 0.4024], ["O", "2a", 0.4764, 0.0793, 0.8313]], "relaxed_in": "BEEF-vdW", "starting_structure": "a measured one from the Crystallography Open Database", "before_relaxation": {"space_group": "P2_1", "cell": {"a": 5.454, "b": 4.857, "c": 8.173, "beta": 107.37}, "sites": [["Li", "2a", 0.0609, 0, 0.3943], ["Li", "2a", 0.1967, 0.5103, 0.0062], ["H", "2a", 0.4673, 0.9042, 0.3082], ["H", "2a", 0.4955, 0.643, 0.5634], ["S", "2a", 0.2076, 0.0134, 0.7922], ["O", "2a", 0.0662, 0.1273, 0.6217], ["O", "2a", 0.1003, 0.1364, 0.9217], ["O", "2a", 0.169, 0.7148, 0.7896], ["O", "2a", 0.4127, 0.9854, 0.397], ["O", "2a", 0.478, 0.0844, 0.8297]]}}, "measured": ["Measured at an unlisted temperature: a = 5.454 Å, b = 4.857 Å, c = 8.173 Å and β = 107.37° (Smith et al., The Journal of Chemical Physics, 1968; COD 1008190). The relaxed volume is 5.3% larger. In the measured cell, the relaxed fractional coordinates put every atom within 0.09 Å of its measured place."], "notes_on_the_results": {"notes": ["Relaxed Li₂SO₄·H₂O: space group P2_1, 20 atoms in the primitive cell, 10.88 Å³ per atom, 1.95 g/cm³", "Neighbours: Li1 has 4 O (1 at 1.94, 2 at 1.96 and 1 at 1.97 Å) [LiO₄ tetrahedron, angles 104 to 116°]. Li2 has 4 O at 1.95 to 2.02 Å [LiO₄ tetrahedron, angles 103 to 120°]. H1 and H2 have 1 O at 0.97 Å, and face 1 O at 2.06 to 2.08 Å (O–H···O 152°). S has 4 O (1 at 1.48, 1 at 1.49 and 2 at 1.50 Å). O1, O2 and O3 have 1 S at 1.49 to 1.50 Å and 2 Li at 1.96 to 2.02 Å. O4 has 2 H at 0.97 Å (108° apart) and 1 Li at 1.94 Å. O5 has 1 S at 1.48 Å and 1 Li at 1.95 Å. The shortest Li–Li distance is 3.18 Å.", "Formation energy: −1.633 eV per atom, from bcc Li (space group Im-3m), H₂ molecules, orthorhombic S₈ (space group Fddd) and O₂ molecules.", "Magnetism: no moments survive from a start with parallel spins.", "Band gap (BEEF-vdW): 5.69 eV, direct, at Γ."]}, "run_times": {"this_calculation": ["VASP, BEEF-vdW single point, 2 runs (20 atoms): 42 s (24 k-points, spin-polarised, light settings) and 57 s (90 k-points) on 32 vCPUs (Intel Xeon).", "The learned potential PET-OMat, finite-difference Hessian to precondition DFT's relaxation (20 atoms): 16 s on 4 vCPUs (AMD EPYC).", "VASP, BEEF-vdW relaxation (20 atoms, 24 k-points, 4 steps): 2.1 min on 32 vCPUs (Intel Xeon).", "VASP, BEEF-vdW single point with band energies (20 atoms, 48 k-points, bands at 117 k-points): 91 s on 32 vCPUs (AMD EPYC).", "Together these used 2.8 vCPU-hours."]}}